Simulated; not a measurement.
{"formula": "Y2Ni12P7", "space_group": "P-6", "property": "surface energy and work function", "of": {"face": "(1 1 -2 0)", "terminations": ["Y (out of Y2P), with NiP at 0.84 Å and P at 1.33 Å beneath it as cut", "Ni, with YP (out of Y2P) at 0.13 Å, Ni at 0.25 Å, NiP at 0.99 Å and Ni2P at 1.50 Å beneath it as cut"]}, "method": {"name": "r²SCAN on a slab", "program": "dft", "known_error": "In our r²SCAN tests, work functions were 0.2 eV too low on average and up to 0.7 (37 faces of 16 crystals), and five elements' mean surface energies within 21% of measurement; compounds' are untested."}, "notes": ["The slab has no spin, so any moment that Ni would take up at the face is left out.", "The surface stress is rough: in our test on one face of a metal, it went from 0.8 to 1.9 N/m with the mesh and the thickness.", "The cut isn't flat, but goes round some atoms.", "The cut breaks 19.3 Ni–Ni (2.59 to 2.88 Å), 19.3 Y–Ni (2.94 to 3.19 Å), 17.5 Ni–P (2.13 to 2.56 Å) and 7.0 Y–P (2.85 to 2.87 Å) bonds per nm², for the two new faces together.", "The slab's two sides differ, so its energy and stress are their means, and any pair of numbers is in the order of the terminations.", "The slab is bare and stoichiometric. A learned potential (PET-OMat) chose its cut and starting positions, from which r²SCAN relaxed it, with its middle held. A reconstruction may have been missed, and no other thickness was tried."], "values": {"mean_surface_energy_J_per_m2": 1.61, "work_function_eV": [3.56, 4.04], "mean_tensile_surface_stress_averaged_over_directions_N_per_m": 0.9, "outer_atoms_move_out_from_slab_middle_A": [{"Y": -0.13}, {"Ni": -0.29}]}, "structure": {"cell": {"a": 8.977, "c": 3.671}, "sites": [["Y", "1a", 0, 0, 0], ["Y", "1d", "1/3", "2/3", 0.5], ["Ni", "3j", 0.0994, 0.3945, 0], ["Ni", "3j", 0.3929, 0.211, 0], ["Ni", "3k", 0.0475, 0.7635, 0.5], ["Ni", "3k", 0.5468, 0.1203, 0.5], ["P", "1e", "2/3", "1/3", 0], ["P", "3j", 0.0737, 0.6295, 0], ["P", "3k", 0.2633, 0.0384, 0.5]], "relaxed_in": "r²SCAN", "starting_structure": "a calculated one from the Materials Project", "slab": {"atoms": 63, "thickness_A": 13.5, "surface_cell": {"a": 3.67, "b": 15.55, "gamma": 90.0}}}, "ground_state": {"method": "r²SCAN", "program": "dft", "energy_above_hull_meV_per_atom": 0, "magnetic_order": "none"}, "run_times": {"this_property": ["The learned potential PET-OMat, first guess at the structure, which DFT may not use (21 atoms): 8 s on 4 vCPUs (AMD EPYC).", "The learned potential PET-OMat, screening and relaxations of candidate slabs, 5 runs: from 36 s (at most 112 atoms, 1 face) to 3.2 min (at most 112 atoms, 10 faces) on 16 vCPUs, summing to 9.0 min.", "r²SCAN relaxation in a fixed cell, 3 runs (cell with vacuum): from 43 s (63 atoms, 25 k-points, 5 steps) to 2.2 min (42 atoms, 50 k-points, 5 steps) on 16 vCPUs, summing to 4.6 min.", "r²SCAN single point, 6 runs: from 27 s (21 atoms, 882 k-points) to 4.6 min (63 atoms, 60 k-points, cell with vacuum) on 16 vCPUs, summing to 10 min.", "Together these used 6.4 vCPU-hours.", "These runs were for 3 cuts of its faces together."]}}